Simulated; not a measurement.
{"formula": "MnTiGeO6", "space_group": "P4_2nm", "property": "band gap", "method": {"name": "HSE06, without phonons or spin–orbit coupling", "program": "dft", "known_error": "In our tests on 44 magnetic insulators of 3d metals, HSE06 missed the measured gap, mostly an edge of absorption, by 0.7 eV on average, and was usually too wide."}, "notes": ["The least direct gap is taken within one spin.", "The remaining notes are on the crystal's structure and ground state.", "r²SCAN+U can choose the wrong magnetic order, or give one to a crystal that really has none."], "caution": "The crystal's structure or ground state is in some doubt; see the notes after the results.", "structure": {"cell": {"a": 4.473, "c": 8.73}, "sites": [["Mn", "2a", 0, 0, 0], ["Ti", "2a", 0, 0, 0.331], ["Ge", "2a", 0, 0, 0.6661], ["O", "4c", 0.1888, 0.1888, 0.832], ["O", "4c", 0.1971, 0.1971, 0.5041], ["O", "4c", 0.1981, 0.1981, 0.164]], "relaxed_in": "r²SCAN+U (U = 1.7 eV on Mn and 1.4 eV on Ti)", "starting_structure": "a calculated one from the Alexandria database"}, "values": {"band_gap_eV": 2.1, "gap_type": "between opposite spins", "valence_top_at": "Γ", "conduction_bottom_at": "Γ", "least_direct_gap_eV": 2.26, "least_direct_gap_at": "Γ", "sizes_of_the_largest_moments_within_atomic_spheres_μB": {"Mn": 2.63}}, "ground_state": {"method": "r²SCAN+U", "program": "dft", "energy_above_hull_meV_per_atom": 22, "band_gap_eV": 1.04, "magnetic_order": "ferromagnetic", "kind_of_order_is_decided_in_this_method": false}, "notes_on_the_results": {"notes": ["The valence top is in the minority spin, and the conduction bottom in the other.", "The remaining notes are on the crystal's structure and ground state.", "The magnetic order is undecided, since the lowest states are too close to rank with confidence.", "The gap depends on the order: in r²SCAN+U and on the same k-points, another state, with opposed spins and no net moment, has a gap that is 0.47 eV wider."]}, "run_times": {"this_property": ["HSE06 single point with band energies (18 atoms, 75 k-points, bands at 4 k-points, spin-polarised): 78 s on 16 vCPUs (AMD EPYC)."]}}